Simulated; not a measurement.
{"title": "CF₄ breaking its C–F bond, on bare Ta(110)", "sort": "an etchant's dissociation", "process": "chemical etching, by neutral molecules or atoms in a vacuum, with no ions, light or solvent", "equation": "the surface + CF₄(g) → CF (on 3 Ta) + 3 F (each on 3 Ta)", "notation": "A star marks an atom that is bound to the rest of the solid, a dot a dangling bond, and (g) one molecule or atom in the gas.", "surface": "bare Ta(110).", "molecules": ["CF₄, carbon tetrafluoride"], "series": [{"series": "A molecule breaks one of its bonds on a bare surface (the surface: bare Ta(110))", "what_changes": "the etchant", "here": "CF₄"}, {"series": "A molecule breaks one of its bonds on a bare surface (the etchant: CF₄)", "what_changes": "the surface and its site", "here": "bare Ta(110)"}], "method": {"slab": "The slab was cut from the bulk crystal, with 4 atomic layers. The lowest 2 are held at the bulk's places. For this record DFT relaxed all but the 32 held atoms of the slab's 64 (Ta₆₄), in a periodic cell of 11.41 by 11.41 Å at 109° (1.23 nm²) that is 25 Å high.", "dft": "Plane-wave PAW DFT, with a cutoff of 570 eV (around which the plane waves fade out), a 3×3 mesh of k-points shifted from Γ by 0.5 and 0.5 of a step, Gaussian smearing of 0.2 eV and a dipole correction. Each gas is one molecule in a box, at the same cutoff. Structures were converged on r²SCAN+rVV10's own forces, to 0.03 eV/Å unless a doubt says otherwise, by our optimiser, in which a learned potential only chooses the next point. Each energy is then a single point with a search for lower electronic states, magnetic ones included. The values in rev-vdW-DF2 and RPBE are such single points on r²SCAN+rVV10's structures, and not those methods' own minima or saddles. RPBE has no dispersion term, so can put a state that dispersion binds, as it does a large adsorbed molecule, far too high. The values on a finer k-mesh are single points on the same structures.", "search": "Paths were searched with the potential PET-MAD (PET-MAD-S 1.6, learned from r²SCAN without spin), with D3(BJ) added. From 3 choices of reacting atoms it relaxed 108 poses with the bonds half made, tried to climb from 14 of them to saddles, and drove the bonds from 10 other starts, and found 22 paths, repeats included. The choices were of these sorts: with only F drawn to Ta; with F drawn to Ta and C to Ta. 7 of the lowest paths were then tried in DFT. The record gives one that runs downhill from the gas if there is one, and otherwise the lowest, preferring those without side reactions. Each saddle has a negative curvature in DFT, and was followed down on both sides. A lower path, or another reaction altogether, may exist. Any barrier between the gas and the path's start wasn't searched for in DFT. Beside those counts, a second search from 32 new starts, with another learned potential, offered DFT two further paths. The path that is given came from it. The lowest product was sought from poses of the whole gas, and then by 382 relaxations in another learned potential, with the fragments set down at random sites or as in like cases' products. DFT relaxed 4 of the forms that those searches gave. The times that are listed leave out those searches' runs on the potentials.", "zero_point_terms": "They are harmonic, from the vibrations of 6 atoms at and around the reacting bonds, with all the others held.", "warnings": "The optimiser's points go through the program's interface for dynamics, which can warn of a trajectory's energy whenever the search jumps to an unrelated structure. A real change of electronic state at a given structure shows against its single point, and is then listed as a doubt."}, "known_errors": ["This sort of step hasn't been checked against measurements. Where 17 saddles from the same search were set against experiments, mostly for small molecules on silicon and metals, r²SCAN+rVV10's energy from the gas was off by 0.38 eV on average (70% of their mean size), and too low in 16. In a related check of 14 measured bonds of H, O, Cl and I atoms to metals, r²SCAN+rVV10 overbound by a mean 12% (28% in the four with a halogen), where RPBE erred by 5%.", "In a random 44 steps with a whole barrier, a harder search from another seed moved that by a mean 0.04 eV (3%), and lowered no highest saddle by over 0.05 eV, but in two it found only a barrier 0.3 or 0.5 eV (5 or 48%) higher. Of eight with a partial or stray path, it lowered one by 1.05 eV (75% of those barriers' mean). Of 11 with no barrier, it gave a saddle in one. ", "Energies are electronic ones, extrapolated to no smearing, with no zero-point, thermal or entropy terms and no spin–orbit coupling. They hold for this slab and coverage, and the slab's size wasn't varied for this case."], "doubts": ["Some of these results are doubtful; see the notes after them."], "reacting_bonds": {"mechanism_searched": "One C–F bond parts. The halves were drawn towards open atoms of the surface, but are free to end anywhere, or to part further.", "site_and_mechanism": "with only F drawn to Ta", "bonds_to_break": ["F66–C65"], "pairs_that_the_search_drew_together": ["Ta49–F66"]}, "outcome": "One saddle was found on the path. The lowest product found with no other bond of the gas parted is CF₃ (on 3 Ta) + F (on 3 Ta). At another site the product's fragments didn't hold, but parted further as DFT relaxed them, for a reaction energy of -8.05 eV in r²SCAN+rVV10.", "values": [{"quantity": "barrier", "definition": "The energy of the saddle less that of the path's start.", "eV": {"r²SCAN+rVV10": 0.89, "rev-vdW-DF2": 0.89, "RPBE": 1.23, "r²SCAN+rVV10 on a finer k-mesh": 0.89}, "agreement": "The slab's 2 methods with dispersion span 0.00 eV, or 0% of r²SCAN+rVV10's value.", "zero_point_term_to_add_eV": {"r²SCAN+rVV10": -0.07}}, {"quantity": "saddle's energy from the gas", "definition": "The energy of the saddle less that of the reactants apart. It's negative where the saddle lies below the gas's level.", "eV": {"r²SCAN+rVV10": 0.72, "rev-vdW-DF2": 0.78, "RPBE": 1.31, "r²SCAN+rVV10 on a finer k-mesh": 0.72}, "agreement": "The slab's 2 methods with dispersion agree on the sign, and span 0.06 eV, or 8% of r²SCAN+rVV10's value. RPBE, without dispersion, has the same sign as r²SCAN+rVV10.", "zero_point_term_to_add_eV": {"r²SCAN+rVV10": -0.06}}, {"quantity": "reverse barrier", "definition": "The energy of the saddle less that of the path's end.", "eV": {"r²SCAN+rVV10": 8.39, "rev-vdW-DF2": 7.58, "RPBE": 6.95, "r²SCAN+rVV10 on a finer k-mesh": 8.4}, "agreement": "The slab's 2 methods with dispersion span 0.81 eV, or 10% of r²SCAN+rVV10's value.", "zero_point_term_to_add_eV": {"r²SCAN+rVV10": 0.1}}, {"quantity": "largest rise", "definition": "Each method's own largest rise from one state to a later one, between the reactants and the products, among the states that it calculated. In r²SCAN+rVV10 it's from the path's start to the saddle.", "eV": {"r²SCAN+rVV10": 0.89, "rev-vdW-DF2": 0.89, "RPBE": 1.31, "r²SCAN+rVV10 on a finer k-mesh": 0.89}, "agreement": "The slab's 2 methods with dispersion span 0.00 eV, or 0% of r²SCAN+rVV10's value.", "zero_point_term_to_add_eV": {"r²SCAN+rVV10": -0.07}}, {"quantity": "adsorption energy", "definition": "The energy of the path's start less that of the reactants apart. It's negative where the gas binds, before it reacts. Only places near the reacting sites were searched.", "eV": {"r²SCAN+rVV10": -0.17, "rev-vdW-DF2": -0.11, "RPBE": 0.08, "r²SCAN+rVV10 on a finer k-mesh": -0.17}, "agreement": "The slab's 2 methods with dispersion agree on the sign, and span 0.06 eV, or 35% of r²SCAN+rVV10's value. RPBE, without dispersion, has the opposite sign to r²SCAN+rVV10.", "zero_point_term_to_add_eV": {"r²SCAN+rVV10": 0.01}}, {"quantity": "reaction energy", "definition": "The energy of the path's end less that of the reactants apart. It's negative where the step releases energy. The product is the minimum in which this path ends, and may not be the lowest.", "eV": {"r²SCAN+rVV10": -7.67, "rev-vdW-DF2": -6.8, "RPBE": -5.64, "r²SCAN+rVV10 on a finer k-mesh": -7.68}, "agreement": "The slab's 2 methods with dispersion agree on the sign, and span 0.87 eV, or 11% of r²SCAN+rVV10's value. RPBE, without dispersion, has the same sign as r²SCAN+rVV10.", "zero_point_term_to_add_eV": {"r²SCAN+rVV10": -0.16}}, {"quantity": "reaction energy to the lowest product found, with no further reaction", "definition": "The energy of the same bond's splitting, to the lowest product of a separate search over sites and conformers, which a learned potential proposed and DFT relaxed. No path to that product was calculated. This case's series take this value. In it C65 is bonded to F68, F69, F67, Ta54 and Ta55; F66 is bonded to Ta49, Ta53 and Ta54. The path's own product is lower, but has reacted further.", "eV": {"r²SCAN+rVV10": -3.05, "rev-vdW-DF2": -2.55, "RPBE": -1.63, "r²SCAN+rVV10 on a finer k-mesh": -3.04}, "agreement": "The slab's 2 methods with dispersion agree on the sign, and span 0.50 eV, or 16% of r²SCAN+rVV10's value. RPBE, without dispersion, has the same sign as r²SCAN+rVV10."}], "rate_constants": {"about": "log₁₀ of rates in s⁻¹ over one saddle at one site, by harmonic transition-state theory. Each takes its method's energies, and r²SCAN+rVV10's quantum vibrations of the atoms that the zero-point terms cover, with those under 50 cm⁻¹ raised to that. The spread is that of the methods with dispersion. It isn't the whole error, since tunnelling, other paths, anharmonic motion and the other atoms' entropy are left out. None is given where a barrier is too low for the theory, or from a molecule that the method binds by under 3kT. They haven't been checked against measurements, and aren't rates of growth or etching.", "tables": [{"of": "From the gas over the saddle. It's for a free site and an ideal gas at 1 Torr, and holds while adsorbed molecules mostly desorb again. None is given where they would mostly fill the site.", "rates": [{"celsius": 25, "log10_per_second": {"r²SCAN+rVV10": -9.2, "rev-vdW-DF2": -10.2, "RPBE": -19.1}, "spread_in_decades": 1.0}, {"celsius": 250, "log10_per_second": {"r²SCAN+rVV10": -3.8, "rev-vdW-DF2": -4.3, "RPBE": -9.4}, "spread_in_decades": 0.5}, {"celsius": 600, "log10_per_second": {"r²SCAN+rVV10": -0.6, "rev-vdW-DF2": -1.0, "RPBE": -4.0}, "spread_in_decades": 0.4}]}, {"of": "From the path's start over the saddle. The molecule can desorb instead, so this doesn't rank gases by how readily they react.", "rates": [{"celsius": 25, "log10_per_second": {"r²SCAN+rVV10": -1.6, "rev-vdW-DF2": -1.7, "RPBE": null}, "spread_in_decades": 0.1}, {"celsius": 250, "log10_per_second": {"r²SCAN+rVV10": 4.6, "rev-vdW-DF2": null, "RPBE": null}}]}, {"of": "Backwards from the path's end over the saddle.", "rates": [{"celsius": 25, "log10_per_second": {"r²SCAN+rVV10": -129.6, "rev-vdW-DF2": -115.9, "RPBE": -105.2}, "spread_in_decades": 13.7}, {"celsius": 250, "log10_per_second": {"r²SCAN+rVV10": -67.9, "rev-vdW-DF2": -60.0, "RPBE": -53.9}, "spread_in_decades": 7.9}, {"celsius": 600, "log10_per_second": {"r²SCAN+rVV10": -35.2, "rev-vdW-DF2": -30.5, "RPBE": -26.8}, "spread_in_decades": 4.7}]}]}, "states": {"about": "All of these are r²SCAN+rVV10's, unless a key names another method. An atom's number is its place in the cell, and a bonded neighbour is any atom within about 1.3 times the sum of the covalent radii, which at a saddle can be a mere contact. Energies count from the surface before the step, with any arriving gas far away. An imaginary wavenumber is from DFT's curvature along a direction that the optimiser's model gave, so its size is a lower limit. Stiff vibrations are the harmonic ones above 1300 cm⁻¹, of the atoms around the reacting bonds alone. Atoms' moments are Hirshfeld's. Where a molecule has no bound empty level, its LUMO is a state of its box. A d band's centre is taken from 10 eV below the Fermi level to 5 eV above. The dipole is the whole cell's, and is positive where its positive end is on top.", "in_order": [{"state": "the surface before the step", "is": "a minimum", "bonded_neighbours_Å": {"Ta49": "10 Ta at 2.78 to 3.29"}, "bader_charges_e": {"Ta49": -0.13}, "work_function_eV": 4.98, "d_band_centres_from_the_fermi_level_eV": {"Ta49": 0.65}, "dipole_e_Å": 0.04}, {"state": "the arriving gas", "is": "a molecule of CF₄", "lengths_Å": {"F66–C65": 1.32}, "bonded_neighbours_Å": {"C65": "F67 1.32, F66 1.32, F69 1.32, F68 1.32", "F66": "C65 1.32"}, "bader_charges_e": {"C65": 2.66, "F66": -0.66}, "homo_lumo_gap_eV": {"r²SCAN+rVV10": 10.81}}, {"state": "the path's start", "is": "a minimum", "energy_eV": -0.17, "lengths_Å": {"F66–C65": 1.33, "Ta49–F66": 4.4}, "bonded_neighbours_Å": {"Ta49": "10 Ta at 2.77 to 3.30", "C65": "F69 1.32, F67 1.32, F68 1.32, F66 1.33", "F66": "C65 1.33"}, "bader_charges_e": {"Ta49": -0.13, "C65": 2.65, "F66": -0.69, "sum over the atoms from the gas": -0.05}, "work_function_eV": 4.89, "dipole_e_Å": 0.1}, {"state": "the saddle", "is": "a saddle", "energy_eV": 0.72, "lengths_Å": {"F66–C65": 1.78, "Ta49–F66": 2.33}, "imaginary_wavenumber_per_cm": 604, "stiff_vibrations_per_cm": [1365, 1368], "bonded_neighbours_Å": {"Ta49": "F66 2.33, 10 Ta at 2.79 to 3.38", "C65": "F67 1.29, F68 1.29, F69 1.29, F66 1.78", "F66": "C65 1.78, Ta50 2.31, Ta49 2.33"}, "bader_charges_e": {"Ta49": 0.06, "C65": 2.38, "F66": -0.7, "sum over the atoms from the gas": -0.31}, "moments_muB": {"cell": 0.41, "Ta49": 0.04, "C65": 0.18, "F66": 0.02}, "work_function_eV": 4.27, "dipole_e_Å": 0.53, "other_bonds_since_the_reactants": "Ta50–F66 formed"}, {"state": "the path's end", "is": "a minimum", "energy_eV": -7.67, "lengths_Å": {"F66–C65": 4.66, "Ta49–F66": 2.22}, "bonded_neighbours_Å": {"Ta49": "F66 2.22, 10 Ta at 2.79 to 3.36", "C65": "F69 1.37, Ta62 2.12, Ta57 2.14, Ta61 2.17", "F66": "Ta49 2.22, Ta50 2.23, Ta54 2.25"}, "bader_charges_e": {"Ta49": 0.06, "C65": -0.56, "F66": -0.8, "sum over the atoms from the gas": -3.58}, "work_function_eV": 4.94, "dipole_e_Å": 0.06, "other_bonds_since_the_reactants": "Ta50–F66, Ta53–F68, Ta54–F66, Ta57–C65, Ta57–F68, Ta58–F67, Ta58–F68, Ta61–C65 and 3 more formed, and C65–F67 and C65–F68 parted"}]}, "structures": {"about": "Positions in Å of the reacting groups and the atoms that hold them, with the vacuum along +z. The minima and saddles are r²SCAN+rVV10's. The slab is periodic in its plane, so two bonded atoms may be printed a cell apart.", "the path's start": "Ta49 3.81 5.38 12.88; Ta50 2.85 8.07 12.89; Ta53 6.66 5.38 12.89; Ta54 5.71 8.07 12.88; Ta57 -1.90 5.38 12.88; Ta58 8.56 8.07 12.88; Ta61 0.95 5.38 12.88; Ta62 0.00 8.07 12.88; Ta63 -0.95 10.76 12.89; C65 1.94 7.91 17.12; F66 3.04 7.93 16.38; F67 1.25 9.02 16.91; F68 1.20 6.86 16.78; F69 2.26 7.83 18.39", "the saddle": "Ta49 3.82 5.33 12.94; Ta50 2.81 8.13 12.91; Ta53 6.68 5.35 12.88; Ta54 5.80 8.07 12.87; Ta57 -1.90 5.37 12.88; Ta58 8.56 8.07 12.88; Ta61 0.88 5.38 12.85; Ta62 -0.01 8.09 12.89; Ta63 -0.98 10.78 12.88; C65 3.03 6.85 16.35; F66 3.64 6.88 14.67; F67 2.51 8.02 16.52; F68 2.18 5.88 16.38; F69 4.10 6.65 17.03", "the path's end": "Ta49 3.92 5.35 12.95; Ta50 2.83 8.11 12.88; Ta53 6.70 5.33 12.93; Ta54 5.66 8.16 12.93; Ta57 -1.81 5.33 12.90; Ta58 8.46 8.13 12.94; Ta61 1.09 5.26 12.91; Ta62 0.04 8.02 12.92; Ta63 -1.00 10.76 12.94; C65 -0.36 6.32 14.13; F66 4.23 7.10 14.30; F67 -1.36 9.05 14.29; F68 -3.27 6.29 14.28; F69 -0.49 6.35 15.50"}, "notes_on_the_results": {"doubts": ["By the path's end, C65–F67 and C65–F68 parted too. The search didn't ask for that, and the energies include it."]}, "run_times": ["search for the step's paths with the learned potential PET-MAD and D3(BJ) (69 atoms): 1,444 s on 16 vCPUs (Intel Xeon).", "starts for a second search with the learned potential PET-MAD and D3(BJ) (69 atoms): 178 s on 8 vCPUs (AMD EPYC).", "searches for saddles and their ends with a learned potential, and not DFT (69 atoms): 21 s on one shared H100.", "single points on a second search's paths with the learned potential PET-MAD and D3(BJ) (69 atoms): 30 s on 4 vCPUs (AMD EPYC).", "r²SCAN+rVV10 relaxation, with the learned potential PET-MAD choosing the steps, 7 runs (64 to 69 atoms): 376 to 5,172 s each on 16 vCPUs (AMD EPYC, AMD EPYC 9755, Intel Xeon, Intel Xeon 6975P-C).", "r²SCAN+rVV10 single point, with a search for lower electronic states, 10 runs (64 to 69 atoms): 1,648 to 5,872 s each on 16 vCPUs (AMD EPYC, AMD EPYC 9755, Intel Xeon, Intel Xeon 6975P-C).", "r²SCAN+rVV10 relaxation of a molecule in the DFT code, with the learned potential PET-MAD choosing the steps (5 atoms): 15 s on 8 vCPUs (AMD EPYC).", "r²SCAN+rVV10 single point of a molecule in the DFT code, with a search for lower electronic states, 2 runs (5 atoms): 16 to 19 s each on 8 vCPUs (AMD EPYC).", "r²SCAN+rVV10 search for saddles and their ends in the DFT code, with the learned potential PET-MAD choosing the steps (69 atoms): 29,314 s on 16 vCPUs (Intel Xeon).", "r²SCAN+rVV10 search for saddles and their ends in the DFT code, with the learned potential PET-MAD choosing the steps (69 atoms): 30,299 s on 32 vCPUs (AMD EPYC).", "r²SCAN+rVV10 single point, with a search for lower electronic states, 4 runs (64 to 69 atoms): 715 to 1,821 s each on 32 vCPUs (AMD EPYC, Intel Xeon).", "rev-vdW-DF2 single point, with a search for lower electronic states, 2 runs (64 to 69 atoms): 1,029 to 1,666 s each on 16 vCPUs (AMD EPYC, Intel Xeon 6975P-C).", "RPBE single point, with a search for lower electronic states, 2 runs (64 to 69 atoms): 2,147 to 2,393 s each on 16 vCPUs (AMD EPYC 9755, Intel Xeon).", "a run of the DFT code that needed more memory (69 atoms): 808 s on 32 vCPUs (Intel Xeon 6975P-C).", "r²SCAN+rVV10 single point, with a search for lower electronic states (69 atoms): 2,850 s on 60 vCPUs (AMD EPYC).", "rev-vdW-DF2 single point of a molecule in the DFT code, with a search for lower electronic states (5 atoms): 10 s on 8 vCPUs (AMD EPYC).", "RPBE single point of a molecule in the DFT code, with a search for lower electronic states (5 atoms): 5 s on 8 vCPUs (AMD EPYC).", "rev-vdW-DF2 single points on 3 structures in the DFT code, with a search for lower electronic states (69 atoms): 2,220 s on 32 vCPUs (Intel Xeon).", "RPBE single points on 3 structures in the DFT code, with a search for lower electronic states (69 atoms): 1,277 s on 32 vCPUs (AMD EPYC).", "a run of the DFT code that needed more memory (69 atoms): 2,886 s on 60 vCPUs (AMD EPYC).", "r²SCAN+rVV10 single points on 3 structures in the DFT code, with a search for lower electronic states (69 atoms): 7,432 s on 32 vCPUs (AMD EPYC).", "r²SCAN+rVV10 force constants by finite differences in the DFT code, 3 runs (64 to 69 atoms): 455 to 5,709 s each on 16 vCPUs (AMD EPYC, AMD EPYC 9755).", "r²SCAN+rVV10 force constants by finite differences in the DFT code (5 atoms): 65 s on 8 vCPUs (AMD EPYC).", "r²SCAN+rVV10 force constants by finite differences in the DFT code (69 atoms): 4,016 s on 32 vCPUs (AMD EPYC)."]}